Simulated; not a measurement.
{"formula": "Cr3Si", "space_group": "Pm-3n", "property": "the elastic constants, and the bulk, shear and Young's moduli", "method": {"name": "small strains, starting from the crystal as relaxed in OFR2", "program": "VASP 6.6.1", "run_in": "OFR2", "as_run": ["VASP strained the relaxed crystal, in OFR2."], "in_general": "The cell is strained slightly along each independent direction, its atoms are relaxed, and the elastic constants are read from the stresses, in the ground state's own method and magnetic order. The moduli are Hill's means for a dense polycrystal at 0 K. They say how a perfect crystal gives at first, and nothing of when it yields or breaks. Our DFT code, VASP or ABINIT gives the forces and stresses, and our own scripts fit the constants to them. Outside our DFT code they also relax the atoms, and they correct VASP's stress for its cutoff."}, "notes": ["VASP strained the relaxed crystal, in OFR2."], "structure": {"cell": {"a": 4.47}, "sites": [["Cr", "6c", 0.25, 0, 0.5], ["Si", "2a", 0, 0, 0]], "relaxed_in": "OFR2", "starting_structure": "a measured one from the Crystallography Open Database"}, "values": {"bulk_modulus_in_GPa": 269, "shear_modulus_in_GPa": 169, "Young's_modulus_in_GPa": 418}, "notes_on_the_results": {"notes": ["Elastic constants in GPa (atoms relaxed under strains of about 2%): C₁₁ = 527, C₁₂ = 140, C₄₄ = 154.", "A polycrystal, by Hill's mean: bulk modulus 269 GPa, shear modulus 169 GPa, Young's modulus 418 GPa, Poisson's ratio 0.24."]}, "run_times": {"this_calculation": ["The learned potential PET-OMat, finite-difference Hessian to precondition DFT's relaxation, 2 runs (8 atoms): 8 to 9 s each on 4 vCPUs (AMD EPYC).", "VASP, OFR2 relaxation in a fixed cell for the elastic constants, 2 runs (8 atoms, 15×15×15 k-mesh, 3 steps): 7.2 to 10 min each on 32 vCPUs.", "Together these used 9.4 vCPU-hours."]}}